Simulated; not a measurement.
{"formula": "CaNi2O4", "space_group": "P-1", "property": "electric field gradients and quadrupole couplings", "method": {"name": "r²SCAN+U (U = 2.4 eV on Ni)", "program": "our DFT code", "known_error": "In our tests on 74 crystals, none a known magnet or with a U, 83 quadrupole couplings lay typically 10% from the measured ones, but small ones can be far off, and in four salts with nearly degenerate d orbitals Fe's Mössbauer splittings were mostly 1.6 to 3 times too large."}, "notes": ["The gradients are for atoms at rest. Vzz is the tensor's principal value of largest size. A coupling is the size of eQVzz/h, for the isotope's tabulated quadrupole moment Q (Stone, IAEA, INDC(NDS)-0833, 2021). A site's number counts its element's sites in the structure's order.", "The gradient at Ni is less sure than the known error says. In our repeats of gradients over 0.3 × 10²¹ V/m² that passed our other checks, our DFT code's and VASP's sizes differed by over a quarter at 17 of 48 sites of Ni and 12 of 44 of Ir, against 4% of all others.", "The gradients are those of the magnetic state, whose order, uneven filling of the orbitals or slight distortion can give a site a gradient or an asymmetry that the structure's symmetry forbids. Where it makes a site's atoms differ, the largest is given. An NQR line leaves out the hyperfine field of that order, which would split it.", "The remaining notes are on the crystal's structure and ground state.", "In our tests on oxides, the gap in r²SCAN with a U missed measured ones by 0.5 eV on average, and was about as often too wide as too narrow.", "r²SCAN+U can choose the wrong magnetic order, or give one to a crystal that really has none.", "With a U, an order of the d orbitals can distort a crystal far more than it really does."], "caution": "The crystal's structure or ground state is in some doubt; see the notes after the results.", "structure": {"cell": {"a": 3.089, "b": 4.858, "c": 5.517, "alpha": 97.78, "beta": 103.22, "gamma": 94.36}, "sites": [["Ca", "1a", 0, 0, 0], ["Ni", "2i", 0.2543, 0.7446, 0.4971], ["O", "2i", 0.1281, 0.3865, 0.3118], ["O", "2i", 0.3793, 0.0999, 0.7013]], "relaxed_in": "r²SCAN+U (U = 2.4 eV on Ni)", "starting_structure": "a calculated one from the Alexandria database"}, "values": {"sites": {"Ca": {"Vzz_1e21_V_per_m2": -4.32, "asymmetry": 0.25, "isotope": "43Ca", "quadrupole_coupling_size_MHz": 4.26, "highest_NQR_line_MHz": 0.908}, "Ni": {"Vzz_1e21_V_per_m2": -2.58, "asymmetry": 0.75, "isotope": "61Ni", "quadrupole_coupling_size_MHz": 10.1, "highest_NQR_line_MHz": 5.52}, "O1": {"Vzz_1e21_V_per_m2": -7.02, "asymmetry": 0.3, "Vzz_axis": "at 85° to its shortest bond (to Ni)", "isotope": "17O", "quadrupole_coupling_size_MHz": 4.35, "highest_NQR_line_MHz": 1.28}, "O2": {"Vzz_1e21_V_per_m2": -5.67, "asymmetry": 0.44, "Vzz_axis": "at 89° to its shortest bond (to Ni)", "isotope": "17O", "quadrupole_coupling_size_MHz": 3.51, "highest_NQR_line_MHz": 1.02}}}, "ground_state": {"method": "r²SCAN+U", "program": "our DFT code", "energy_above_hull_meV_per_atom": 52, "magnetic_order": "antiferromagnetic"}, "notes_on_the_results": {"notes": ["By Löwdin's projections, O1's p orbital along the axis of Vzz holds 1.80 electrons, and the two across it 1.61 each on average; O2's p orbital along the axis of Vzz holds 1.78 electrons, and the two across it 1.64 each on average. These counts move charge from anions to cations, so they compare only between sites with like neighbours, and to about 0.03 electron. In our tests an imbalance of under 0.2 electron followed the gradient poorly.", "The remaining notes are on the crystal's structure and ground state.", "The crystal's relaxation began in space group C2/m with 7 atoms in the primitive cell, and didn't keep that symmetry.", "Another structure of this formula, one from the Materials Project in space group Pnma, lies 42 meV per atom below the crystal.", "The electrons with a U may settle in several states, and this is the lowest that a search found in this cell."]}, "run_times": {"this_property": ["Our DFT code, r²SCAN+U single point with electric field gradients (14 atoms, 576 k-points, spin-polarised): 91 s on 16 vCPUs (AMD EPYC).", "Our DFT code, r²SCAN+U single point (14 atoms, 576 k-points, spin-polarised): 94 s on 16 vCPUs (AMD EPYC).", "Together these used 49 vCPU-minutes."]}}